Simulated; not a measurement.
{"formula": "H2BOF3", "space_group": "P2_1/c", "property": "spin–orbit splittings at the band edges", "method": {"name": "r²SCAN with spin–orbit coupling", "program": "dft", "known_error": "In our tests on 11 semiconductors with no atom heavier than tellurium, r²SCAN's split-off energies were typically 5% under the measured ones (in Carrier and Wei, arXiv:cond-mat/0403409), while its gaps are usually too narrow, and its spin splittings have had only one test against measurement (Sakano et al., arXiv:1205.3005)."}, "notes": ["The bands, and so the gap, were made self-consistent with spin–orbit coupling, with no atom moved.", "The crystal has an inversion, which with time reversal keeps every level twofold, so no band's spins are split.", "The remaining notes are on the crystal's structure and ground state.", "In a crystal of molecules, the gap in r²SCAN+rVV10 was typically 35 to 45% narrower than by G₀W₀ in our tests."], "structure": {"cell": {"a": 4.602, "b": 7.688, "c": 8.165, "beta": 116.65}, "sites": [["H", "4e", 0.0009, 0.1535, 0.3238], ["H", "4e", 0.3245, 0.5393, 0.2668], ["B", "4e", 0.3906, 0.7031, 0.8762], ["O", "4e", 0.199, 0.632, 0.2899], ["F", "4e", 0.2151, 0.611, 0.9454], ["F", "4e", 0.311, 0.24, 0.9905], ["F", "4e", 0.4248, 0.608, 0.7401]], "relaxed_in": "r²SCAN+rVV10", "starting_structure": "a calculated one from the Materials Project"}, "values": {"r²SCAN_gap_without_the_coupling_eV": 8.96, "r²SCAN_gap_with_the_coupling_eV": 8.96, "valence_top_at": "Γ", "conduction_bottom_at": "Γ", "valence_spin_splitting_meV": 0, "valence_spin_splitting_coefficient_α_eV_Å": 0, "conduction_spin_splitting_meV": 0, "conduction_spin_splitting_coefficient_α_eV_Å": 0}, "ground_state": {"method": "r²SCAN+rVV10", "program": "dft", "energy_above_hull_meV_per_atom": 0, "magnetic_order": "none"}, "notes_on_the_results": {"notes": ["Without the coupling, neither edge is a threefold level that lies clear of the other bands, so no split-off energy is given."]}, "run_times": {"this_property": ["r²SCAN single point (28 atoms, 45 k-points): 11 s on 4 vCPUs (AMD EPYC).", "r²SCAN single point (28 atoms, 160 k-points): 8 s on 16 vCPUs (AMD EPYC).", "r²SCAN single point with band energies (28 atoms, 45 k-points, bands at 103 k-points): 9 s on 16 vCPUs (AMD EPYC).", "r²SCAN single point with band energies (28 atoms, 45 k-points, bands at 5 k-points): 10 s on 4 vCPUs (AMD EPYC).", "r²SCAN+SOC single point with band energies (28 atoms, 45 k-points, with a search for the band edges over many further k-points): 13 s on 16 vCPUs (AMD EPYC).", "Together these used 9.4 vCPU-minutes."]}}